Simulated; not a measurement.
{"formula": "MoO3", "space_group": "Cmcm", "property": "large polarons", "method": {"name": "r²SCAN, by Fröhlich's model and Feynman's solution of it, from the band masses, the Born charges and the vibrations at Γ", "program": "dft", "known_error": "In our tests on six simple semiconductors and halides, the electrons' coupling lay within 20% of the value that follows from measurements in five (listed by Devreese, arXiv:cond-mat/0004497) and was half of it in CuCl (whose measured phonon we took from memory), and holes, edges of d or f bands and compounds of Pb, Bi or Po weren't tested."}, "notes": ["Masses are in electron masses, at the polar phonons' energy from each band edge, and α is the Fröhlich coupling. The model leaves out short-range forces, which can trap a carrier whatever its α.", "Here k is in the reciprocal vectors of the cell that is given.", "The remaining notes are on the crystal's structure and ground state.", "A crystal with this formula and space group has been made, but this one began from another, predicted structure, and needn't have the same arrangement of atoms.", "The gap in r²SCAN is typically 20 to 30% too narrow, by our tests."], "caution": "The crystal's structure or ground state is in some doubt; see the notes after the results.", "structure": {"cell": {"a": 5.577, "b": 5.627, "c": 7.285}, "sites": [["Mo", "4c", 0, 0.0843, 0.25], ["O", "4a", 0, 0, 0], ["O", "8g", 0.2414, 0.2761, 0.25]], "relaxed_in": "r²SCAN", "starting_structure": "a guess, made by putting other elements into another crystal's structure, and relaxing or resizing it with learned potentials"}, "values": {"electron_frohlich_coupling": 1.97, "electron_polaron_binding_meV": 152, "electron_polaron_mass_m_e": null, "hole_frohlich_coupling": null, "hole_polaron_binding_meV": null, "hole_polaron_mass_m_e": null, "mean_longitudinal_polar_phonon_meV": 77}, "ground_state": {"method": "r²SCAN", "program": "dft", "energy_above_hull_meV_per_atom": 5, "magnetic_order": "none"}, "notes_on_the_results": {"notes": ["ε∞ is 5.08 and ε₀ is 56.4, and 1/ε∞ − 1/ε₀, as a mean over directions, is 0.161. The longitudinal polar modes that screen most lie between 32 and 123 meV. One mean stands for them only roughly.", "Electrons, at Γ: the conductivity mass is 0.61, and α uses ⟨√m⟩² = 0.81. Summed over the polar modes, α is 1.97, and with a mean phonon of 75 meV the length √(ħ/2mω) is 7.9 Å. The polaron is bound by 152 meV, and its mass is 1.3. With the band's anisotropy, the coupling adds to the polaron's mass, to first order, as α = 3.70 would in a round band. By direction and band, the masses run from about 0.25 to 11 or more, so one mass stands for them only roughly. The band is no ellipsoid, and by a rough estimate its warping could change the polaron's mass by over a fifth. So the polaron's mass counts as no value. Another valley at the zone-boundary point k = (0.5, 0.5, 0), 0.06 eV further from the gap, is left out.", "Holes, at the zone-boundary point k = (0, 1, 0): the conductivity mass is 1.9, and α uses ⟨√m⟩² = 2.8. Summed over the polar modes, α is 3.73, and with a mean phonon of 76 meV the length √(ħ/2mω) is 4.2 Å. The polaron is bound by 299 meV, and its mass is 6.8. With the band's anisotropy, the coupling adds to the polaron's mass, to first order, as α = 5.61 would in a round band. By direction and band, the masses run from about 1.7 to 21 or more, so one mass stands for them only roughly. The polaron's mass is unsure, since at so strong a coupling it rises steeply with any error in α, and the carrier may trap itself. Many carriers would lie further from the edge than the band was followed, so the conductivity mass and the polaron's mass are rough. None of these numbers for the holes counts as a value, since their band is so far from a parabola that the conductivity mass may be far too light, and since in r²SCAN another valley at a point near k = (0.28, 0.71, 0), or a flat stretch of the band, lies within 0.05 eV of their edge, and the model leaves that out.", "Each band within 0.12 eV of an edge is calculated out to 0.4 Å⁻¹ from it, and interpolated smoothly between the calculated directions. The conductivity mass is from the carriers' mean squared speed in those bands, by Boltzmann's weights. Their kT is set to two fifths of the phonons' energy, so that a parabolic band's current would be carried at that energy.", "For the coupling and the range of masses, a band is taken as a parabola in each direction, which understates α and the polaron's mass where it flattens further out. Where it doesn't reach the phonons' energy, the parabola is fitted where it comes nearest to that, and is rough. In the coupling, a split-off band counts by its Boltzmann factor at 300 K, or is left out if it's over 0.04 eV away and flat in some direction. A polaron's mass is the conductivity mass times the factor that Feynman's whole solution gives for the ellipsoid that best fits its band.", "The remaining notes are on the crystal's structure and ground state.", "The crystal lies 5 meV per atom above another structure of this formula, one built by analogy with a form of WO₃, in space group P-1."]}, "run_times": {"this_property": ["r²SCAN DFPT Γ-point phonons, permittivity and Born charges with their ground state (8 atoms, 144 k-points, further k-points of its own for the field's response): 18 s on 16 vCPUs (AMD EPYC).", "r²SCAN DFPT Γ-point phonons with their ground state (8 atoms, 486 k-points): 23 s on 16 vCPUs (AMD EPYC).", "r²SCAN single point with band energies, 7 runs (8 atoms, 72 k-points): from 4 s (bands at 1 k-point) to 7 s (bands at 56 k-points) on 4 vCPUs (AMD EPYC), summing to 38 s.", "r²SCAN single point with band energies (8 atoms, 72 k-points, bands at 169 k-points): 18 s on 4 vCPUs (Intel Xeon).", "Together these used 15 vCPU-minutes."]}}